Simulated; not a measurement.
{"formula": "IrPdIn2", "space_group": "P4/mmm", "property": "optical response and colour of a metal", "method": {"name": "r²SCAN", "program": "dft", "known_error": "In our tests on 21 metals, its reflectance near 633 nm missed the measured one by 4 percentage points in the median, but by 19 to 28 in copper, TiN and AuAl₂, and in an earlier test by 38 in VN."}, "notes": ["The spectrum is that of independent particles, without local fields or spin–orbit coupling. The free electrons' damping isn't calculated, but taken as 0.1 eV. The transitions between bands are smeared by 0.1 eV, and their lifetimes, which would smooth peaks and dips, are left out.", "A reflectance is a flat surface's at normal incidence, and the colour is that of its mirror reflection in daylight. They and ε are means over polarisations. The film is free-standing and has that mean ε, and the sunlight is AM1.5G. The sphere is far smaller than the wavelength, and a value for a range is a mean over photon energy.", "The lowest plasmon is taken as the first energy at which ε₁ rises through zero with an ε₂ under 2, or under 5 if that zero is sharp. The strongest peak of energy loss can lie far higher. Over 8 eV ε₁ often grazes zero, so the plasmon can be many eV wide, and another zero could have counted. Its energy hasn't been tested against measurement."], "values": {"unscreened_plasma_energy_of_free_electrons_eV": 6.57, "least_unscreened_plasma_energy_over_polarisations_eV": 5.03, "polarisation_of_plasmon_and_onset": "across c", "lowest_plasmon_eV": 12.13, "interband_onset_eV": null, "reflectance_percent": {"450 nm": 40, "550 nm": 41, "633 nm": 49, "650 nm": 51}, "permittivity_at_633_nm": {"ε1": -1.1, "ε2": 9.0}, "interband_ε2": {"0.5 eV": 29, "0.75 eV": 21, "1 eV": 9.9, "1.25 eV": 6.3, "1.5 eV": 6.4, "2 eV": 8.3, "3 eV": 11, "5 eV": 9.9}, "plasmonic_quality_−ε1/ε2_at_633_nm": 0.12, "colour_CIELAB": {"L*": 71, "a*": 6, "b*": 2, "C*": 6}, "sunlight_absorbed_by_an_opaque_piece_percent": 40, "daylight_through_a_10_nm_film_percent": 42, "width_of_hyperbolic_range_eV": 0.0, "absorption_of_a_small_sphere_in_water_um2_per_um3": {"400 to 700 nm": 21, "700 to 1350 nm": 7.7}, "mean_interband_ε2_from_800_to_2500_nm": 14}, "structure": {"cell": {"a": 4.709, "c": 3.081}, "sites": [["Ir", "1a", 0, 0, 0], ["Pd", "1c", 0.5, 0.5, 0], ["In", "2e", 0, 0.5, 0.5]], "relaxed_in": "r²SCAN", "starting_structure": "a calculated one from the Alexandria database"}, "ground_state": {"method": "r²SCAN", "program": "dft", "energy_above_hull_meV_per_atom": 55, "magnetic_order": "none"}, "notes_on_the_results": {"notes": ["The free electrons' plasma energy is 6.57 eV (7.2 across c and 5.0 along c). The plasmon is given for light polarised across c, where the crystal conducts best. That polarisation's ε₁ first rises through zero at 2.32 eV, but with an ε₂ of 7.9 that is too damped to count as a plasmon. The lowest zero that is sharp, or has little loss, is the plasmon at 12.13 eV.", "Up to 8 eV, the mean ε₂ of the transitions between bands has local peaks of 11 at 2.8 eV and 10 at 5.4 eV. For light polarised across c, the ε₂ of the transitions between bands is already over 1 at 0.3 eV, the lowest energy that is looked at, so no onset is given. A clear window, in which it stays under 1 just above the plasmon, is looked for only where the plasmon lies under 5 eV.", "At 633 nm, by axis, ε is −4.6 + 7.5i across c and 6.0 + 12i along c. Depending on the polarisation, it reflects 55% across c and 39% along c, a contrast of 15 points by the unrounded values.", "Between 0.5 and 5 eV, a small sphere of it in water absorbs with its most prominent peak at 4.28 eV, where its cross-section for each volume is 39 μm² per μm³ and ε is 1.9 + 7.3i for the polarisation that absorbs most. The sphere's plasmon needs ε₁ near −3.5 and a small ε₂.", "From 1.41 eV to 2.32 eV, ε₁ is negative for one polarisation and positive for another, and that is the widest of several such stretches. But to count as hyperbolic it has to be larger in size than ε₂ in both, and no such range is 0.05 eV wide. Within that stretch it comes nearest at 1.80 eV, where ε is −6.9 + 8.6i across c and 6.1 + 11i along c."]}, "run_times": {"this_property": ["r²SCAN single point with independent-particle optics (4 atoms, 882 k-points, 441-point k-mesh for the optics, 63 bands, k·p interpolation between the k-points): 30 s on 4 vCPUs (AMD EPYC)."]}}